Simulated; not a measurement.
{"formula": "Sr3Ir2Ga4", "space_group": "C2/m", "property": "plasma frequency and Fermi velocity", "method": {"name": "r²SCAN", "program": "The DFT code and BoltzTraP2 26.3.1", "known_error": "In our tests on 28 metals, its plasma frequencies missed the measured ones by 13% in the median and were mostly too high, most of all in the magnets Fe and FeSn, at 1.7 and 2.6 times the measured."}, "notes": ["BoltzTraP2 interpolated the bands from 2023 irreducible k-points. The sums over the Fermi surface are at 300 K, without spin–orbit coupling. The plasma frequency is Drude's, unscreened. All electrons are taken to have one mean free path λ, which isn't calculated. Correlations that make electrons heavier are left out."], "values": {"plasma_frequency_eV": 2.71, "rms_fermi_velocity_1e5_m_per_s": 3.51, "resistivity_times_mean_free_path_1e-16_ohm_m2": 25.6, "lowest_plasma_frequency_eV": 1.68, "highest_plasma_frequency_eV": 3.11, "resistivity_times_mean_free_path_along_best_axis_1e-16_ohm_m2": 19.3, "resistivity_times_mean_free_path_along_worst_axis_1e-16_ohm_m2": 60.7}, "structure": {"cell": {"a": 11.56, "b": 4.434, "c": 8.69, "beta": 106.69}, "sites": [["Sr", "2a", 0, 0, 0], ["Sr", "4i", 0.3897, 0, 0.3113], ["Ir", "4i", 0.3108, 0, 0.6591], ["Ga", "4i", 0.1282, 0, 0.4112], ["Ga", "4i", 0.2729, 0, 0.9243]], "relaxed_in": "r²SCAN", "starting_structure": "a calculated one from the Alexandria database"}, "ground_state": {"method": "r²SCAN", "program": "dft", "energy_above_hull_meV_per_atom": 55, "magnetic_order": "none"}, "notes_on_the_results": {"notes": ["The plasma frequency is 3.11 eV along b, 3.10 at 5° from c and 1.68 at 5° from the normal to the bc plane, with a root mean square of 2.71. On their own k-mesh, these sums have 0.54 states per eV and atom at the Fermi level.", "The resistivity times λ is 19.3 × 10⁻¹⁶ Ω m² at 6° from c, 20.4 along b and 60.7 at 6° from the normal to the bc plane, with a harmonic mean of 25.6."]}, "run_times": {"this_property": ["r²SCAN single point with band energies, 7 runs (9 atoms, 240 k-points): from 13 s (bands at 109 k-points) to 38 s (bands at 2,023 k-points) on 16 vCPUs (AMD EPYC), summing to 3.0 min.", "BoltzTraP2, band interpolation and Boltzmann transport, 4 runs (9 atoms): from 3 s (5 bands, 109 irreducible k-points) to 15 s (6 bands, 2,023 irreducible k-points) on 4 vCPUs (AMD EPYC), summing to 25 s.", "Together these used 50 vCPU-minutes."]}}